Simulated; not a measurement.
{"formula": "Fr2NpO3", "space_group": "Cmc2_1", "property": "magnetic ground state among collinear orders", "method": {"name": "r²SCAN+U (U = 1 eV on Np)", "program": "dft", "known_error": "Our tests don't give its error for the magnetic order of a compound of Np or Pu, and it can choose the wrong order, or give one to a crystal that really has none."}, "notes": ["The moments are spins alone, and a site's is that within a sphere whose radius is about 0.4 of its atom's shortest bond.", "A label such as O1 counts that element's sites, in the structure's order.", "The values with spin–orbit coupling rest on a further run, with no atom moved and the spins started along c. All the others leave it out. A small change in an actinide's spin doesn't show that the coupling matters little.", "Nearly all the compounds of Fr from which the hull is built are copies of like elements' compounds, so a missing competing phase is likelier than usual.", "The moments on neptunium are the spins alone, without the orbital moment, which opposes the spin and is usually as large or larger. The real moments on neptunium, and their order, may be quite different, or they may vanish.", "With spin–orbit coupling a gap in r²SCAN+U is usually too narrow, so it needn't be nearer the real one than the gap without."], "caution": "Some of these results are doubtful; see the notes after them.", "structure": {"cell": {"a": 11.853, "b": 7.819, "c": 6.519}, "sites": [["Fr", "8b", 0.1642, 0.1413, 0], ["Np", "4a", 0, 0.4153, 0.4726], ["O", "4a", 0, 0.1565, 0.4299], ["O", "8b", 0.1167, 0.4896, 0.7292]], "relaxed_in": "r²SCAN+U (U = 1 eV on Np)", "starting_structure": "a guess, made by putting other elements into another crystal's structure, with its cell estimated from like compounds, by learned potentials and a fit to DFT's volumes"}, "values": {"magnetic_order": "ferromagnetic", "kind_of_order_is_decided_in_this_method": false, "net_moment_μB_per_formula_unit": 3.0, "magnetisation_T": 0.23, "site_moments_μB": {"Np": 2.34, "O1": -0.06, "O2": -0.04}, "with_spin_orbit": {"sizes_of_spin_moments_μB": {"Np": 2.22}, "net_spin_moment_μB_per_formula_unit": 2.87}, "without_it_on_the_same_k_points": {"sizes_of_spin_moments_μB": {"Np": 2.34}, "net_spin_moment_μB_per_formula_unit": 3.0}, "list_of_orders": [{"order": "spins opposed in none of the Np–Np pairs at 3.52 Å, none at 7.06 Å and all at 7.14 Å", "energy_meV_per_magnetic_atom": -0.1}, {"order": "spins opposed in none of the Np–Np pairs at 3.52 Å, all at 7.06 Å and none at 7.14 Å", "energy_meV_per_magnetic_atom": -0.1}, {"order": "parallel spins", "energy_meV_per_magnetic_atom": 0}, {"order": "spins opposed in none of the Np–Np pairs at 3.52 Å, all at 7.06 Å and all at 7.14 Å", "energy_meV_per_magnetic_atom": 0.1}, {"order": "spins opposed in all of the Np–Np pairs at 3.52 Å, none at 7.06 Å and all at 7.14 Å", "energy_meV_per_magnetic_atom": 6.8}]}, "ground_state": {"method": "r²SCAN+U", "program": "dft", "energy_above_hull_meV_per_atom": 0}, "notes_on_the_results": {"notes": ["By their coarse meshes of k-points, the list's energies can be several meV off.", "The magnetic order is undecided, since the lowest states are too close to rank with confidence. One of them has opposed spins and no net moment, and the values are for another.", "No state is clearly lower than this one, of those found from 14 collinear starts. The list's distances and energies, per Np, are from rougher runs with fewer k-points, on the structure relaxed from parallel spins. With the full k-points, and relaxed only where that promised a gain, the best other state lies 0.1 meV per Np lower. That is so slight that parallel spins are shown by convention. The gap depends on the order: in r²SCAN+U and on the same k-points, another state, with opposed spins and no net moment, has a gap that is 0.08 eV wider. In the rougher runs, an opposed order at +2.4 meV per Np has a gap in r²SCAN+U that is 0.40 eV wider than parallel spins'. The list leaves out further states, from +1.2 up.", "An order of the f orbitals strains the crystal by up to 0.7% and shifts atoms by up to 0.06 Å, which is averaged out in the structure that is given.", "The electrons with a U may settle in several states, and this is the lowest that a search found in this cell. The orbitals with a U have less symmetry than the starting structure, and the atoms were free to follow. A run that starts from free atoms' orbitals, with high parallel spins, ends instead in another insulating state. Before DFT's relaxation, which may have begun from a structure that a learned potential had relaxed, that lies 6 meV per atom above the lowest state that a search of the orbitals finds."]}}